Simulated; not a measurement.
{"series": "Core levels after adsorption of MeNH2 on Ru(0001)", "what_changes": "how the surface is ended", "about": "These values are gathered from the members' own records, and the series may have further members that aren't given here. A pair of members is compared in the methods that have both. The methods disagree on it if two put it in opposite orders, each by more than any stated margin, and it's otherwise too close to tell if one is within that margin. Signs are counted likewise. A percentage is null where the mean size is within the margin. Agreement between methods doesn't show that they're right.", "quantities": [{"quantity": "N 1s binding energy from the Fermi level, in eV", "methods_and_checks": ["Plane-wave PAW DFT in VASP 6.6.1, as the difference of total energies with and without a core hole, corrected on a surface for the hole's periodic images. Each functional takes the same structure, which r²SCAN+rVV10 in our DFT code relaxed, mostly from a learned potential's proposal. Each element's binding energies are tied to one measured line, so the functionals' agreement on their size shows little, and it's their changes between members that test them. The runs have a frozen core, and on our test molecules r²SCAN's 2p shifts of Al, Si, P and S were on average 6 to 7% larger than all-electron PySCF's, by up to 0.6 eV, and some metals' were off by as large a share or more. A small shift whose initial- and final-state parts nearly cancel can be off by a larger one. A member with unlike atoms of an element gives the sort that its note names. Unless the quantity names an element, that atom can be of another element from one member to the next, as the one that binds comes first. Outside metals each face has its own zero, its vacuum level, so a change of binding energy between faces includes that of their potentials, and spectra wouldn't show it as it stands. Members can differ in their site and coverage, and their own records have the known errors."], "members": [{"member": "bare Ru(0001)", "note": "1s of N in MeNH2, bonded to 2 H and C, and to Ru of the surface; its sort is unchecked against measurements", "r²SCAN": 399.83, "RPBE": 399.83, "PBEsol": 399.81}, {"member": "Ru(0001), with a full layer of H in fcc hollows", "note": "1s of N in MeNH2, bonded to 2 H and C, and to Ru of the surface; its sort is unchecked against measurements", "r²SCAN": 399.61, "RPBE": 399.63, "PBEsol": 399.66}, {"member": "Ru(0001), with a quarter layer of O in hcp hollows (2×2)", "note": "1s of N in MeNH2, bonded to 2 H and C, and to Ru of the surface; its sort is unchecked against measurements", "r²SCAN": 399.76, "RPBE": 399.8, "PBEsol": 399.77}], "agreement": {"margin": 0.1, "all methods": {"on_each_member's_sign": {"agree": 3, "disagree": 0}, "on_each_pair's_order": {"agree": 2, "disagree": 0, "too_close_to_tell": 1}}, "RPBE against r²SCAN": {"on_each_member's_sign": {"agree": 3, "disagree": 0}, "on_each_pair's_order": {"agree": 2, "disagree": 0, "too_close_to_tell": 1}, "mean_difference": 0.02, "mean_absolute_difference_as_percent_of_the_mean_size": 0.0, "mean_absolute_difference_in_changes_between_members_as_percent_of_their_mean_size": 18.2}, "PBEsol against r²SCAN": {"on_each_member's_sign": {"agree": 3, "disagree": 0}, "on_each_pair's_order": {"agree": 2, "disagree": 0, "too_close_to_tell": 1}, "mean_difference": 0.0133, "mean_absolute_difference_as_percent_of_the_mean_size": 0.0, "mean_absolute_difference_in_changes_between_members_as_percent_of_their_mean_size": 31.8}}}, {"quantity": "shift from free MeNH2's N bonded to 2 H and C, in eV", "methods_and_checks": ["Plane-wave PAW DFT in VASP 6.6.1, as the difference of total energies with and without a core hole, corrected on a surface for the hole's periodic images. Each functional takes the same structure, which r²SCAN+rVV10 in our DFT code relaxed, mostly from a learned potential's proposal. Each element's binding energies are tied to one measured line, so the functionals' agreement on their size shows little, and it's their changes between members that test them. The runs have a frozen core, and on our test molecules r²SCAN's 2p shifts of Al, Si, P and S were on average 6 to 7% larger than all-electron PySCF's, by up to 0.6 eV, and some metals' were off by as large a share or more. A small shift whose initial- and final-state parts nearly cancel can be off by a larger one. A member with unlike atoms of an element gives the sort that its note names. Unless the quantity names an element, that atom can be of another element from one member to the next, as the one that binds comes first. Outside metals each face has its own zero, its vacuum level, so a change of binding energy between faces includes that of their potentials, and spectra wouldn't show it as it stands. Members can differ in their site and coverage, and their own records have the known errors."], "members": [{"member": "bare Ru(0001)", "note": "1s of N in MeNH2, bonded to 2 H and C, and to Ru of the surface; counted from free MeNH2's N bonded to 2 H and C; its sort is unchecked against measurements", "r²SCAN": -0.22, "RPBE": -0.38, "PBEsol": -0.16}, {"member": "Ru(0001), with a full layer of H in fcc hollows", "note": "1s of N in MeNH2, bonded to 2 H and C, and to Ru of the surface; counted from free MeNH2's N bonded to 2 H and C; its sort is unchecked against measurements", "r²SCAN": -0.48, "RPBE": -0.6, "PBEsol": -0.46}, {"member": "Ru(0001), with a quarter layer of O in hcp hollows (2×2)", "note": "1s of N in MeNH2, bonded to 2 H and C, and to Ru of the surface; counted from free MeNH2's N bonded to 2 H and C; its sort is unchecked against measurements", "r²SCAN": -0.12, "RPBE": -0.25, "PBEsol": -0.08}], "agreement": {"margin": 0.1, "all methods": {"on_each_member's_sign": {"agree": 2, "disagree": 0, "too_close_to_tell": 1}, "on_each_pair's_order": {"agree": 2, "disagree": 0, "too_close_to_tell": 1}}, "RPBE against r²SCAN": {"on_each_member's_sign": {"agree": 3, "disagree": 0}, "on_each_pair's_order": {"agree": 2, "disagree": 0, "too_close_to_tell": 1}, "mean_difference": -0.137, "mean_absolute_difference_as_percent_of_the_mean_size": 50.0, "mean_absolute_difference_in_changes_between_members_as_percent_of_their_mean_size": 11.1}, "PBEsol against r²SCAN": {"on_each_member's_sign": {"agree": 2, "disagree": 0, "too_close_to_tell": 1}, "on_each_pair's_order": {"agree": 2, "disagree": 0, "too_close_to_tell": 1}, "mean_difference": 0.04, "mean_absolute_difference_as_percent_of_the_mean_size": 14.6, "mean_absolute_difference_in_changes_between_members_as_percent_of_their_mean_size": 11.1}}}, {"quantity": "C 1s binding energy from the Fermi level, in eV", "methods_and_checks": ["Plane-wave PAW DFT in VASP 6.6.1, as the difference of total energies with and without a core hole, corrected on a surface for the hole's periodic images. Each functional takes the same structure, which r²SCAN+rVV10 in our DFT code relaxed, mostly from a learned potential's proposal. Each element's binding energies are tied to one measured line, so the functionals' agreement on their size shows little, and it's their changes between members that test them. The runs have a frozen core, and on our test molecules r²SCAN's 2p shifts of Al, Si, P and S were on average 6 to 7% larger than all-electron PySCF's, by up to 0.6 eV, and some metals' were off by as large a share or more. A small shift whose initial- and final-state parts nearly cancel can be off by a larger one. A member with unlike atoms of an element gives the sort that its note names. Unless the quantity names an element, that atom can be of another element from one member to the next, as the one that binds comes first. Outside metals each face has its own zero, its vacuum level, so a change of binding energy between faces includes that of their potentials, and spectra wouldn't show it as it stands. Members can differ in their site and coverage, and their own records have the known errors."], "members": [{"member": "bare Ru(0001)", "note": "1s of C in MeNH2, bonded to 3 H and N; its sort is unchecked against measurements", "r²SCAN": 285.7, "RPBE": 285.67, "PBEsol": 285.55}, {"member": "Ru(0001), with a full layer of H in fcc hollows", "note": "1s of C in MeNH2, bonded to 3 H and N; its sort is unchecked against measurements", "r²SCAN": 285.91, "RPBE": 285.92, "PBEsol": 285.85}, {"member": "Ru(0001), with a quarter layer of O in hcp hollows (2×2)", "note": "1s of C in MeNH2, bonded to 3 H and N; its sort is unchecked against measurements", "r²SCAN": 285.67, "RPBE": 285.69, "PBEsol": 285.55}], "agreement": {"margin": 0.1, "all methods": {"on_each_member's_sign": {"agree": 3, "disagree": 0}, "on_each_pair's_order": {"agree": 2, "disagree": 0, "too_close_to_tell": 1}}, "RPBE against r²SCAN": {"on_each_member's_sign": {"agree": 3, "disagree": 0}, "on_each_pair's_order": {"agree": 2, "disagree": 0, "too_close_to_tell": 1}, "mean_difference": 0.0, "mean_absolute_difference_as_percent_of_the_mean_size": 0.0, "mean_absolute_difference_in_changes_between_members_as_percent_of_their_mean_size": 20.8}, "PBEsol against r²SCAN": {"on_each_member's_sign": {"agree": 3, "disagree": 0}, "on_each_pair's_order": {"agree": 2, "disagree": 0, "too_close_to_tell": 1}, "mean_difference": -0.11, "mean_absolute_difference_as_percent_of_the_mean_size": 0.0, "mean_absolute_difference_in_changes_between_members_as_percent_of_their_mean_size": 37.5}}}, {"quantity": "shift from free MeNH2's C bonded to 3 H and N, in eV", "methods_and_checks": ["Plane-wave PAW DFT in VASP 6.6.1, as the difference of total energies with and without a core hole, corrected on a surface for the hole's periodic images. Each functional takes the same structure, which r²SCAN+rVV10 in our DFT code relaxed, mostly from a learned potential's proposal. Each element's binding energies are tied to one measured line, so the functionals' agreement on their size shows little, and it's their changes between members that test them. The runs have a frozen core, and on our test molecules r²SCAN's 2p shifts of Al, Si, P and S were on average 6 to 7% larger than all-electron PySCF's, by up to 0.6 eV, and some metals' were off by as large a share or more. A small shift whose initial- and final-state parts nearly cancel can be off by a larger one. A member with unlike atoms of an element gives the sort that its note names. Unless the quantity names an element, that atom can be of another element from one member to the next, as the one that binds comes first. Outside metals each face has its own zero, its vacuum level, so a change of binding energy between faces includes that of their potentials, and spectra wouldn't show it as it stands. Members can differ in their site and coverage, and their own records have the known errors."], "members": [{"member": "bare Ru(0001)", "note": "1s of C in MeNH2, bonded to 3 H and N; counted from free MeNH2's C bonded to 3 H and N; its sort is unchecked against measurements", "r²SCAN": -0.86, "RPBE": -1.03, "PBEsol": -0.89}, {"member": "Ru(0001), with a full layer of H in fcc hollows", "note": "1s of C in MeNH2, bonded to 3 H and N; counted from free MeNH2's C bonded to 3 H and N; its sort is unchecked against measurements", "r²SCAN": -0.69, "RPBE": -0.8, "PBEsol": -0.73}, {"member": "Ru(0001), with a quarter layer of O in hcp hollows (2×2)", "note": "1s of C in MeNH2, bonded to 3 H and N; counted from free MeNH2's C bonded to 3 H and N; its sort is unchecked against measurements", "r²SCAN": -0.73, "RPBE": -0.85, "PBEsol": -0.75}], "agreement": {"margin": 0.1, "all methods": {"on_each_member's_sign": {"agree": 3, "disagree": 0}, "on_each_pair's_order": {"agree": 2, "disagree": 0, "too_close_to_tell": 1}}, "RPBE against r²SCAN": {"on_each_member's_sign": {"agree": 3, "disagree": 0}, "on_each_pair's_order": {"agree": 2, "disagree": 0, "too_close_to_tell": 1}, "mean_difference": -0.133, "mean_absolute_difference_as_percent_of_the_mean_size": 17.5, "mean_absolute_difference_in_changes_between_members_as_percent_of_their_mean_size": 35.3}, "PBEsol against r²SCAN": {"on_each_member's_sign": {"agree": 3, "disagree": 0}, "on_each_pair's_order": {"agree": 2, "disagree": 0, "too_close_to_tell": 1}, "mean_difference": -0.03, "mean_absolute_difference_as_percent_of_the_mean_size": 3.9, "mean_absolute_difference_in_changes_between_members_as_percent_of_their_mean_size": 11.8}}}, {"quantity": "shift from the substrate's own line, of a surface atom that the species has changed, in eV", "methods_and_checks": ["Plane-wave PAW DFT in VASP 6.6.1, as the difference of total energies with and without a core hole, corrected on a surface for the hole's periodic images. Each functional takes the same structure, which r²SCAN+rVV10 in our DFT code relaxed, mostly from a learned potential's proposal. Each element's binding energies are tied to one measured line, so the functionals' agreement on their size shows little, and it's their changes between members that test them. The runs have a frozen core, and on our test molecules r²SCAN's 2p shifts of Al, Si, P and S were on average 6 to 7% larger than all-electron PySCF's, by up to 0.6 eV, and some metals' were off by as large a share or more. A small shift whose initial- and final-state parts nearly cancel can be off by a larger one. A member with unlike atoms of an element gives the sort that its note names. Unless the quantity names an element, that atom can be of another element from one member to the next, as the one that binds comes first. Outside metals each face has its own zero, its vacuum level, so a change of binding energy between faces includes that of their potentials, and spectra wouldn't show it as it stands. Members can differ in their site and coverage, and their own records have the known errors."], "members": [{"member": "bare Ru(0001)", "note": "3d5/2 of surface Ru bonded to 9 Ru, and to N of the species; its sort is unchecked against measurements", "r²SCAN": -0.15, "RPBE": -0.15, "PBEsol": -0.12}, {"member": "Ru(0001), with a full layer of H in fcc hollows", "note": "3d5/2 of surface Ru bonded to 3 H and 9 Ru, and to N of the species; its sort is unchecked against measurements", "r²SCAN": -0.02, "RPBE": -0.03, "PBEsol": -0.02}, {"member": "Ru(0001), with a quarter layer of O in hcp hollows (2×2)", "note": "3d5/2 of surface Ru bonded to 9 Ru, and to N of the species; its sort is unchecked against measurements", "r²SCAN": -0.28, "RPBE": -0.26, "PBEsol": -0.23}], "agreement": {"margin": 0.1, "all methods": {"on_each_member's_sign": {"agree": 2, "disagree": 0, "too_close_to_tell": 1}, "on_each_pair's_order": {"agree": 2, "disagree": 0, "too_close_to_tell": 1}}, "RPBE against r²SCAN": {"on_each_member's_sign": {"agree": 2, "disagree": 0, "too_close_to_tell": 1}, "on_each_pair's_order": {"agree": 3, "disagree": 0}, "mean_difference": 0.00333, "mean_absolute_difference_as_percent_of_the_mean_size": 6.7, "mean_absolute_difference_in_changes_between_members_as_percent_of_their_mean_size": 11.5}, "PBEsol against r²SCAN": {"on_each_member's_sign": {"agree": 2, "disagree": 0, "too_close_to_tell": 1}, "on_each_pair's_order": {"agree": 2, "disagree": 0, "too_close_to_tell": 1}, "mean_difference": 0.0267, "mean_absolute_difference_as_percent_of_the_mean_size": 17.8, "mean_absolute_difference_in_changes_between_members_as_percent_of_their_mean_size": 19.2}}}]}